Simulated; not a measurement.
{"formula": "HfTaMo", "space_group": "I4mm", "property": "plasma frequency and Fermi velocity", "method": {"name": "r²SCAN", "program": "The DFT code and BoltzTraP2 26.3.1", "known_error": "In our tests on 28 metals, its plasma frequencies missed the measured ones by 13% in the median and were mostly too high, most of all in the magnets Fe and FeSn, at 1.7 and 2.6 times the measured."}, "notes": ["BoltzTraP2 interpolated the bands from 338 irreducible k-points. The sums over the Fermi surface are at 300 K, without spin–orbit coupling. The plasma frequency is Drude's, unscreened. All electrons are taken to have one mean free path λ, which isn't calculated. Correlations that make electrons heavier are left out."], "values": {"plasma_frequency_eV": 5.18, "rms_fermi_velocity_1e5_m_per_s": 3.89, "resistivity_times_mean_free_path_1e-16_ohm_m2": 7.93, "lowest_plasma_frequency_eV": 3.68, "highest_plasma_frequency_eV": 5.78, "resistivity_times_mean_free_path_along_best_axis_1e-16_ohm_m2": 6.34, "resistivity_times_mean_free_path_along_worst_axis_1e-16_ohm_m2": 16.0}, "structure": {"cell": {"a": 3.296, "c": 10.134}, "sites": [["Hf", "2a", 0, 0, 0], ["Ta", "2a", 0, 0, 0.3076], ["Mo", "2a", 0, 0, 0.6693]], "relaxed_in": "r²SCAN", "starting_structure": "a calculated one from the Alexandria database"}, "ground_state": {"method": "r²SCAN", "program": "dft", "energy_above_hull_meV_per_atom": 79, "magnetic_order": "none"}, "notes_on_the_results": {"notes": ["The plasma frequency is 5.78 eV in the ab plane and 3.68 along c, with a root mean square of 5.18. On their own k-mesh, these sums have 1.24 states per eV and atom at the Fermi level.", "The resistivity times λ is 6.34 × 10⁻¹⁶ Ω m² in the ab plane and 16.0 along c, with a harmonic mean of 7.93.", "The remaining notes are on the crystal's structure and ground state.", "Another structure of this formula, one from Alexandria in space group Imma, lies 65 meV per atom below the crystal."]}, "run_times": {"this_property": ["r²SCAN single point with band energies, 3 runs (3 atoms, 800 k-points): from 18 s (bands at 338 k-points) to 23 s (bands at 153 k-points) on 4 vCPUs (Intel Xeon), summing to 62 s.", "BoltzTraP2, band interpolation and Boltzmann transport, 2 runs (3 atoms, 5 bands): 6 s (153 irreducible k-points) and 8 s (338 irreducible k-points) on 4 vCPUs (AMD EPYC).", "Together these used 5.1 vCPU-minutes."]}}